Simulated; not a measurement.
{"formula": "Ba2Cu2US5", "space_group": "C2/m", "property": "electronic permittivity and Born charges", "method": {"name": "HSE06 perturbation theory, with the ions held, on the structure from r²SCAN, in its magnetic order", "program": "dft", "known_error": "In our tests of HSE06 on 15 magnetic insulators, beside four in which it gave no value or didn't finish, the electronic permittivity was typically 6% from the measured one, and no crystal's mean error was much over 10%, except in two compounds of Eu, whose values were 20 and 51% too high."}, "notes": ["The indices and the reflectance, at normal incidence, hold well below the gap and above the vibrations, and the polarisability is by Clausius and Mossotti's relation. A single permittivity is a mean over directions, and the single index and the reflectance follow from the mean electronic permittivity. The principal indices are listed lowest first, and the birefringence is their spread.", "Tensors have x along a and y in the plane of a and b, and a Born tensor is that of the atom at its site's listed position, with a row for each direction of the field. An element's sites are numbered in the structure's order.", "The structure's stability wasn't tested in HSE06.", "The values leave out spin–orbit coupling.", "The remaining notes are on the crystal's structure and ground state.", "A partly filled 5f shell has several states in r²SCAN, and a calculation can end in one that is up to 0.1 eV per atom above the lowest, with another gap and another ranking of the magnetic orders.", "The ground state's moments on uranium are the spins alone, without the orbital moments that spin–orbit coupling brings. The real moments on uranium, and their order, may be quite different, or they may vanish.", "r²SCAN puts the filled 5f levels of uranium too high and the empty ones too low, so the real gap may be much wider than r²SCAN's.", "r²SCAN can choose the wrong magnetic order, or give one to a crystal that really has none."], "caution": "Some of these results are doubtful; see the notes after them.", "structure": {"cell": {"a": 13.632, "b": 4.087, "c": 9.367, "beta": 115.99}, "sites": [["Ba", "4i", 0.1765, 0, 0.6991], ["Cu", "4i", 0.4474, 0, 0.7022], ["U", "2a", 0, 0, 0], ["S", "2d", 0, 0.5, 0.5], ["S", "4i", 0.1433, 0, 0.3071], ["S", "4i", 0.3888, 0, 0.0653]], "relaxed_in": "r²SCAN", "starting_structure": "a calculated one from the Materials Project"}, "values": {"electronic_permittivity": 6.05, "refractive_index": 2.46, "principal_refractive_indices": [2.32, 2.513, 2.54], "birefringence": 0.22, "reflectance_below_the_gap": 0.178, "electronic_polarisability_Å3_per_formula_unit": 35.1, "electronic_permittivity_tensor": [[5.46, 0, -0.26], [0, 6.45, 0], [-0.26, 0, 6.24]], "born_charges_e": [{"site": "Ba", "mean": 2.91, "tensor": [[3.3, 0, 0.31], [0, 2.64, 0], [0.43, 0, 2.79]]}, {"site": "Cu", "mean": 0.55, "tensor": [[0.51, 0, -0.15], [0, 0.58, 0], [-0.34, 0, 0.54]]}, {"site": "U", "mean": 4.31, "tensor": [[2.44, 0, -0.15], [0, 5.63, 0], [-0.2, 0, 4.87]]}, {"site": "S1", "mean": -2.29, "tensor": [[-2.19, 0, -0.13], [0, -2.06, 0], [0.05, 0, -2.61]]}, {"site": "S2", "mean": -2.12, "tensor": [[-1.71, 0, -0.24], [0, -1.82, 0], [-0.56, 0, -2.83]]}, {"site": "S3", "mean": -2.35, "tensor": [[-2.23, 0, 0.21], [0, -3.19, 0], [0.54, 0, -1.63]]}]}, "ground_state": {"method": "r²SCAN", "program": "dft", "energy_above_hull_meV_per_atom": 0, "magnetic_order": "ferromagnetic", "kind_of_order_is_decided_in_this_method": false}, "notes_on_the_results": {"notes": ["Where the gap without exact exchange is narrow or closed, as it is here, HSE06's electronic permittivity can be far off.", "The remaining notes are on the crystal's structure and ground state.", "The magnetic order is undecided, since the lowest states are too close to rank with confidence.", "The magnetic order is in doubt, since the runs that ranked the orders may have filled the orbitals differently."]}, "run_times": {"this_property": ["HSE06 single point (10 atoms, 36 k-points, spin-polarised): 7.2 min on 16 vCPUs (AMD EPYC).", "HSE06 DFPT permittivity and Born charges with their ground state (10 atoms, 36 k-points, 128-point k-mesh for the field's response in a reduced basis, 240-point k-mesh for the sum of the electric susceptibility, 18-point k-mesh for the exact exchange in that response, spin-polarised): 80 min on 32 vCPUs (Intel Xeon).", "Together these used 45 vCPU-hours."]}}